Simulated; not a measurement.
{"formula": "Sr2TiO4", "space_group": "I4/mmm", "property": "the band gap as a Kohn–Sham gap plus an explicit derivative discontinuity", "method": {"name": "the GLLB-SC potential, starting from the crystal as relaxed in r²SCAN", "program": "GPAW 26.7.0", "run_in": "GLLB-SC", "in_general": "Kuisma and colleagues' potential (2010) models exact exchange, and jumps when an electron is added. It runs self-consistently on the ground state's structure, in any antiferromagnetic order, without spin–orbit coupling. Against measured gaps (Tran and Blaha's list, 2017), at measured cells, ours err by 0.35 eV without bias for 29 common s–p semiconductors. They average 0.8 eV too high for 19 wide-gap insulators, and 0.9 too low for four copper(I) compounds. GPAW gives the levels and the discontinuity, and our own scripts find the band edges. Any check in JDFTx uses pseudopotentials from an atomic solver of our own, since it can't read GPAW's files."}, "structure": {"cell": {"a": 3.889, "c": 12.586}, "sites": [["Sr", "4e", 0, 0, 0.3547], ["Ti", "2a", 0, 0, 0], ["O", "4c", 0, 0.5, 0], ["O", "4e", 0, 0, 0.1578]], "relaxed_in": "r²SCAN", "starting_structure": "a measured one from the Crystallography Open Database"}, "values": {"band_gap_in_GLLB-SC_in_eV": 4.12, "excess_of_the_least_direct_gap_over_the_band_gap_in_GLLB-SC_in_eV": 0.1}, "notes_on_the_results": {"notes": ["Band gap in GLLB-SC, by GPAW, on the structure that r²SCAN gave: 4.12 eV, indirect, from the zone-boundary point k = (0.5, 0.5, 0) to Γ. The least direct gap is 4.22 eV, at Γ. Here k is in the reciprocal axes of the conventional cell.", "The Kohn–Sham levels lie 3.26 eV apart, and the derivative discontinuity raises the empty ones by 0.85 eV.", "Band gap in r²SCAN itself, by our DFT code in the ground state: 2.43 eV, indirect, from the zone-boundary point k = (0.5, 0.5, 0) to Γ."]}, "run_times": {"this_calculation": ["GPAW, GLLB-SC ground state and band-edge search (7 atoms, 100 k-points): 2.4 min on 16 vCPUs (AMD EPYC)."]}}